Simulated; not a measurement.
{"formula": "ErCuS2", "space_group": "Pnma", "property": "effective masses", "method": {"name": "r²SCAN without spin–orbit coupling or phonons, as the bare bands' conductivity masses, averaged over each edge's carriers at 300 K", "program": "Our DFT code and BoltzTraP2 26.3.1", "known_error": "We have no test with 4f electrons in the core, and in our tests against HSE06 with spin–orbit coupling, r²SCAN's mean masses were 8% off for the electrons of 12 semiconductors and 13% off for the holes of nine, which were mostly too light."}, "notes": ["A carrier's mass is the harmonic mean over directions.", "The distance to the next band is the least at one k-point, among the states within 0.1 eV of the edge.", "Real 4f levels, which are left out, can lie within the gap, and then take the place of a band edge.", "Coordinates of k are in the reciprocal axes of the conventional cell.", "The remaining notes are on the crystal's structure and ground state.", "Er is calculated as trivalent, with its 4f electrons held in the core, so their moment and levels are left out. Its PAW file is pslibrary's, regenerated with an added f projector that was set by agreement with VASP.", "r²SCAN puts Cu's and Ag's filled d levels too high, so such a compound's gap is typically 0.6 to 1.1 eV too narrow, and can close."], "values": {"electron_mass_mₑ": 0.78, "electron_masses_by_direction_mₑ": {"along b": 0.32, "along c": 2.6, "along a": 3.1}, "electron_density_of_states_mass_mₑ": 2.0, "effective_density_of_conduction_states_at_300_K_per_cm3": 6.8e+19, "conduction_bottom_at": "near k = (0, 0, 0.3)", "distance_to_the_next_conduction_band_eV": 0.0, "hole_mass_mₑ": 1.2, "hole_masses_by_direction_mₑ": {"along b": 0.72, "along c": 1.4, "along a": 2.1}, "hole_density_of_states_mass_mₑ": 1.1, "effective_density_of_valence_states_at_300_K_per_cm3": 3e+19, "valence_top_at": "Γ", "distance_to_the_next_valence_band_eV": 0.02}, "structure": {"cell": {"a": 13.278, "b": 3.911, "c": 6.214}, "sites": [["Er", "4c", 0.1341, 0.25, 0.0003], ["Cu", "4c", 0.4556, 0.25, 0.1215], ["S", "4c", 0.2956, 0.25, 0.2595], ["S", "4c", 0.4603, 0.25, 0.744]], "relaxed_in": "r²SCAN", "starting_structure": "a measured one from the Crystallography Open Database"}, "ground_state": {"method": "r²SCAN", "program": "our DFT code", "energy_above_hull_meV_per_atom": 0, "magnetic_order_without_4f_moments": "none"}, "run_times": {"this_property": ["Our DFT code, r²SCAN single point with band energies, 6 runs (16 atoms, 30 k-points): from 10 s (bands at 42 k-points) to 42 s (bands at 320 k-points) on 16 vCPUs (AMD EPYC), summing to 2.4 min.", "Our DFT code, r²SCAN single point with band energies (16 atoms, 30 k-points, bands at 1 k-point): 12 s on 4 vCPUs (AMD EPYC).", "BoltzTraP2, band interpolation and Boltzmann transport (16 atoms, 10 bands, 722 irreducible k-points): 14 s on 4 vCPUs (AMD EPYC).", "Together these used 40 vCPU-minutes."]}}